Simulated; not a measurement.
{"formula": "FrAuNpSe3", "space_group": "Cmcm", "property": "band gap", "method": {"name": "HSE06, without phonons or spin–orbit coupling", "program": "dft", "known_error": "We have no test on such magnets, and in our tests on four magnetic dioxides of actinides HSE06 missed the measured gap by 0.3 eV on average."}, "notes": ["The least direct gap is taken within one spin.", "HSE06's band edges were sought on its k-mesh, at points where the ground state's bands lie at or near their edges, and where its own levels pointed to a narrower gap. So a place that symmetry doesn't fix is usually taken from those bands, and is only rough.", "Spin–orbit coupling, which is left out, splits a partly filled f shell, and may change this gap markedly.", "Coordinates of k are in the reciprocal axes of the conventional cell.", "The remaining notes are on the crystal's structure and ground state.", "Nearly all the compounds of Fr from which the hull is built are copies of like elements' compounds, so a missing competing phase is likelier than usual.", "A partly filled 5f shell has several states in r²SCAN, and a calculation can end in one that is up to 0.1 eV per atom above the lowest, with another gap and another ranking of the magnetic orders.", "The ground state's moments on neptunium are the spins alone, without the orbital moments that spin–orbit coupling brings. The real moments on neptunium, and their order, may be quite different, or they may vanish.", "r²SCAN puts the filled 5f levels of neptunium too high and the empty ones too low, so the real gap may be much wider than r²SCAN's.", "r²SCAN+rVV10 can choose the wrong magnetic order, or give one to a crystal that really has none."], "caution": "The crystal's structure or ground state is in some doubt; see the notes after the results.", "structure": {"cell": {"a": 4.203, "b": 16.094, "c": 10.723}, "sites": [["Fr", "4c", 0, 0.2534, 0.25], ["Au", "4c", 0, 0.5427, 0.25], ["Np", "4a", 0, 0, 0], ["Se", "4c", 0, 0.9407, 0.25], ["Se", "8f", 0, 0.3816, 0.5405]], "relaxed_in": "r²SCAN+rVV10", "starting_structure": "a guess, made by putting other elements into another crystal's structure, with its cell estimated from like compounds, by learned potentials and a fit to DFT's volumes"}, "values": {"band_gap_eV": 1.37, "gap_type": "between opposite spins", "valence_top_at": "Γ", "conduction_bottom_at": "near k = (0.4, 0, 0)", "least_direct_gap_eV": 1.61, "least_direct_gap_at": "zone-boundary point k = (0, 1, 0)", "band_gap_with_spin_orbit_eV": null}, "ground_state": {"method": "r²SCAN+rVV10", "program": "dft", "energy_above_hull_meV_per_atom": 0, "band_gap_eV": 0.7, "band_gap_with_spin_orbit_eV": 0.62, "magnetic_order": "ferromagnetic", "kind_of_order_is_decided_in_this_method": false}, "notes_on_the_results": {"notes": ["The valence top is in the minority spin, and the conduction bottom in the other.", "HSE06 with spin–orbit coupling isn't set up here for magnets. The change that the coupling makes in r²SCAN+rVV10 would leave a gap of 1.29 eV, but what it does to this partly filled shell there needn't hold in HSE06.", "The remaining notes are on the crystal's structure and ground state.", "The magnetic order is undecided, since the states that were compared may fill their orbitals differently."]}, "run_times": {"this_property": ["HSE06 single point with band energies, 2 runs (12 atoms, 10 k-points, bands at 5 k-points, spin-polarised): 6.9 to 9.0 min each on 32 vCPUs (Intel Xeon).", "PBEsol+U single point, 2 runs (12 atoms, 10 k-points, spin-polarised): 36 s to 1.7 min each on 4 vCPUs (Intel Xeon).", "PBEsol+U search for the lowest filling of the orbitals (12 atoms, 10 k-points, spin-polarised, light settings): 56 s on 4 vCPUs (Intel Xeon).", "Together these used 8.7 vCPU-hours."]}}